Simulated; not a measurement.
{"formula": "Ta2Mn2Ir2GaAl", "space_group": "P-4m2", "property": "magnetic ground state among collinear orders", "method": {"name": "r²SCAN", "program": "dft", "known_error": "On insulators without a U in our tests, it told rightly whether a magnet has a net moment or is an antiferromagnet in 124 of 135, missed measured ordered moments by 0.4 μB on average, and gave an order to 9 of 22 that really have none. Its competing phases and elements may have used any of our builds. Put on one zero, their energies agreed within 0.13 meV per atom in nine of ten, but about one magnetic run in fifty ended in another state."}, "notes": ["The values leave out spin–orbit coupling.", "In an intermetallic compound, boride, carbide or silicide of a transition metal, the gap in r²SCAN can be too wide as well as too narrow."], "values": {"magnetic_order": "none", "kind_of_order_is_decided_in_this_method": true, "net_moment_μB_per_formula_unit": 0.0}, "structure": {"cell": {"a": 4.3, "c": 6.083}, "sites": [["Ta", "1a", 0, 0, 0], ["Ta", "1c", 0.5, 0.5, 0.5], ["Mn", "2g", 0, 0.5, 0.25], ["Ir", "2g", 0, 0.5, 0.7473], ["Ga", "1b", 0.5, 0.5, 0], ["Al", "1d", 0, 0, 0.5]], "relaxed_in": "r²SCAN", "starting_structure": "a calculated one from the Open Quantum Materials Database"}, "ground_state": {"method": "r²SCAN", "program": "dft", "energy_above_hull_meV_per_atom": 55}, "notes_on_the_results": {"notes": ["This is the lowest state found from six collinear starts. With the two compared states relaxed and with the full k-points, the best magnetic state is antiferromagnetic, with moments of up to 3.2 μB, and lies 188 meV per Mn higher."]}}